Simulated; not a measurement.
{"formula": "Mn2HfSnO6", "space_group": "R3", "property": "relaxed structure and formation energy", "method": {"name": "r²SCAN+U (U = 1.7 eV on Mn)", "program": "dft", "known_error": "On oxides and halides with a U in our tests, it missed measured formation enthalpies by 0.03 eV per atom and volumes by 1% on average. Its competing phases and elements may have used one too. Put on one zero, their energies agreed within 0.13 meV per atom in nine of ten, but about one magnetic run in fifty ended in another state."}, "notes": ["A learned potential took the relaxation's first steps, and DFT finished it. No distortion of lower symmetry was looked for, except any that an order of spins or orbitals brings, so the crystal may be unstable against one.", "The values with spin–orbit coupling rest on a further run, with no atom moved and the spins started along c. All the others leave it out.", "The hull is built from a list of measured and predicted phases of these elements, in the same method. Most of those were relaxed by a learned potential and then loosely by DFT, which in a few left the potential's cell as it was.", "The energies of the metals with a U, and of O₂, F₂ and Cl₂, each have a shift that is fitted to measured formation enthalpies.", "A label such as Mn1 counts that element's sites, in the structure's order.", "Our list of phases has no other structure of this formula, so none was compared.", "In our tests on oxides of divalent Mn or Ni, the gap in r²SCAN with a U was mostly too narrow, by up to 1.8 eV.", "r²SCAN+U can choose the wrong magnetic order, or give one to a crystal that really has none."], "values": {"formation_energy_eV_per_atom": -2.541, "energy_above_hull_meV_per_atom": 21, "band_gap_eV": 2.68, "gap_is_direct": false, "least_direct_gap_eV": 2.78, "density_g_per_cm3": 6.99, "volume_Å3_per_atom": 11.95, "magnetic_order": "ferrimagnetic", "kind_of_order_is_decided_in_this_method": true, "net_moment_μB_per_formula_unit": 0.0, "formation_energy_with_spin_orbit_eV_per_atom": -2.537, "band_gap_with_spin_orbit_eV": 2.68, "dimensions_of_bonding": 3, "is_polar": true, "nearest_neighbours_Å": {"Sn–O": 2.04, "Hf–O": 2.05, "Mn–O": 2.11}, "neighbours": {"Mn1": "6 O (3 at 2.12 and 3 at 2.35 Å) [MnO₆ octahedron, uneven bonds, angles 74 to 111°]", "Mn2": "6 O (3 at 2.11 and 3 at 2.39 Å) [MnO₆ octahedron, uneven bonds, angles 72 to 112°]", "Hf": "6 O (3 at 2.05 and 3 at 2.14 Å) [HfO₆ octahedron, angles 82 to 98°]", "Sn": "6 O (3 at 2.04 and 3 at 2.11 Å) [SnO₆ octahedron, angles 83 to 98°]", "O1": "1 Hf at 2.05 Å, 1 Sn at 2.11 Å and 2 Mn at 2.12 and 2.39 Å", "O2": "1 Sn at 2.04 Å, 2 Mn at 2.11 and 2.35 Å and 1 Hf at 2.14 Å"}, "shortest_distances_of_other_pairs_Å": {"Mn–Hf": 3.09, "Mn–Sn": 3.11, "Mn–Mn": 3.89, "Hf–Sn": 3.9}, "lowest_mixture_of_other_formulas": [{"formula": "Mn2SnO4", "space_group": "Imma", "share_of_atoms": 0.7, "formation_energy_eV_per_atom": -1.989, "structure_is_from": "the Materials Project"}, {"formula": "HfO2", "space_group": "P2_1/c", "share_of_atoms": 0.3, "formation_energy_eV_per_atom": -3.9, "structure_is_from": "the Materials Project"}], "energy_above_that_mixture_meV_per_atom": 21}, "structure": {"cell": {"a": 5.393, "c": 14.23}, "sites": [["Mn", "3a", 0, 0, 0], ["Mn", "3a", 0, 0, 0.4967], ["Hf", "3a", 0, 0, 0.2174], ["Sn", "3a", 0, 0, 0.7154], ["O", "9b", 0.0494, 0.6961, 0.2873], ["O", "9b", 0.0486, 0.3509, 0.7862]], "relaxed_in": "r²SCAN+U (U = 1.7 eV on Mn)", "before_relaxation": {"source": "a calculated one from the Alexandria database", "space_group": "R3", "cell": {"a": 5.443, "c": 14.398}, "sites": [["Mn", "3a", 0, 0, 0], ["Mn", "3a", 0, 0, 0.4972], ["Hf", "3a", 0, 0, 0.2156], ["Sn", "3a", 0, 0, 0.7141], ["O", "9b", 0.0493, 0.6979, 0.285], ["O", "9b", 0.0502, 0.3531, 0.7847]]}}, "notes_on_the_results": {"notes": ["Through its 6 O, Mn1 shares a face with 1 Hf, edges with 3 Sn, and corners with 6 Mn (Mn–O–Mn 121 to 122°) and 3 Hf. Through its 6 O, Mn2 shares a face with 1 Sn, edges with 3 Hf, and corners with 6 Mn (Mn–O–Mn 121 to 122°) and 3 Sn. Through its 6 O, Hf shares a face with 1 Mn, edges with 3 Mn, and corners with 3 Mn and 6 Sn. Through its 6 O, Sn shares a face with 1 Mn, edges with 3 Mn, and corners with 3 Mn and 6 Hf.", "The formation energy is relative to Mn's fitted energy, hcp Hf, grey Sn and O₂'s fitted energy.", "Its opposed Mn moments are equal, as in an antiferromagnet, and it counts as ferrimagnetic only because no symmetry relates their sites.", "Occupations of the d shells' natural orbitals, out of 1 for each spin, with U = 1.7 eV on Mn: Mn1, majority 1.00 × 2, 0.99 × 3 and minority 0.08 × 2, 0.04, 0.03 × 2; Mn2, majority 1.00 × 2, 0.99 × 3 and minority 0.08 × 2, 0.04, 0.03 × 2.", "The band gap runs from the top of the valence bands at a point near k = (0, 0, 0.33) in the spin of the positive moments to the bottom of the conduction bands at Γ in the other. At their nearest, the two edges' k-points lie 0.15 Å⁻¹ apart. The least direct gap within one spin lies at Γ. Here k is in the reciprocal axes of the conventional cell."]}, "run_times": {"relaxation_and_ground_state": ["The learned potential PET-OMat, first guess at the structure, which DFT may not use (10 atoms): 8 s on 4 vCPUs (AMD EPYC).", "r²SCAN+U single point, 9 runs (spin-polarised): from 11 s (10 atoms, 98 k-points, light settings) to 35 s (10 atoms, 7×7×7 k-mesh) on 4 vCPUs (AMD EPYC), summing to 2.8 min.", "r²SCAN+U single point, 4 runs (20 atoms, spin-polarised, light settings): from 18 s to 19 s (both of those: 64 k-points) on 16 vCPUs (AMD EPYC), summing to 75 s.", "r²SCAN+U relaxation (10 atoms, 98 k-points, spin-polarised, 6 steps): 10 s on 16 vCPUs (AMD EPYC).", "r²SCAN+U single point with band energies, 2 runs (10 atoms, 7×7×7 k-mesh, spin-polarised): 13 s (bands at 25 k-points) and 15 s (bands at 91 k-points) on 16 vCPUs (AMD EPYC).", "r²SCAN+U single point with band energies (10 atoms, 4×4×4 k-mesh, bands at 12 k-points, spin-polarised): 13 s on 4 vCPUs (AMD EPYC).", "r²SCAN+U+SOC single point with band energies (10 atoms, 4×4×4 k-mesh, bands at 12 k-points): 95 s on 4 vCPUs (AMD EPYC).", "Together these used 49 vCPU-minutes."]}}